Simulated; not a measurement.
{"formula": "MnAg2Au", "space_group": "I4/mmm", "property": "Bader charges", "method": {"name": "r²SCAN, with Bader's analysis of the density", "program": "our DFT code", "known_error": "In our tests on over 100 crystals, our DFT code's and VASP's mean charges of an element differed by 0.01 e in the median, and by about 0.3 e at most, in perchlorates, where our DFT code's match a calculation with all the electrons."}, "notes": ["A Bader charge is not an oxidation state: in a salt it's usually smaller, and in an alloy it also counts how the atoms share the space.", "Our own script averages the atoms' charges, and gives any maximum of the density on a bond between two like atoms of a non-metal or metalloid to those atoms.", "Electrons between the atoms, as in an electride, count as an atom's unless the density has a maximum there.", "The values leave out spin–orbit coupling.", "The remaining notes are on the crystal's structure and ground state.", "A non-collinear magnetic order, of which none was calculated, may be lower.", "r²SCAN can give a metal moments that are too large, or that the real one lacks, and can choose the wrong order."], "caution": "The crystal's structure or ground state is in some doubt; see the notes after the results.", "values": {"mean_charges_e": {"Mn": 0.92, "Ag": -0.1, "Au": -0.73}, "mean_basin_volumes_Å3": {"Mn": 12.2, "Ag": 17.1, "Au": 21.2}}, "structure": {"cell": {"a": 3.995, "c": 8.466}, "sites": [["Mn", "2a", 0, 0, 0], ["Ag", "4d", 0, 0.5, 0.25], ["Au", "2b", 0, 0, 0.5]], "relaxed_in": "r²SCAN", "starting_structure": "a calculated one from the Alexandria database"}, "ground_state": {"method": "r²SCAN", "program": "our DFT code", "energy_above_hull_meV_per_atom": 71, "magnetic_order": "antiferromagnetic"}, "notes_on_the_results": {"notes": ["The remaining notes are on the crystal's structure and ground state.", "In its magnetic order, a distortion strains the crystal by up to 0.2%, which is averaged out in the structure that is given."]}, "run_times": {"this_property": ["Our DFT code, r²SCAN single point with Bader charges (16 atoms, 1,152 k-points, spin-polarised): 3.5 min on 16 vCPUs (AMD EPYC)."]}}